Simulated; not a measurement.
{"molecule": "SnCl2", "what": "The cross section and rate for the ionisation of tin dichloride by electrons, with its polarisability, in the gas", "formula": "Cl2Sn", "about": "Each species is calculated as one molecule in vacuum, in its lowest form found. Molecules are chosen to fill series, and some have never been made.", "series": ["The ions of MCl2, in the gas", "The ions of SnClX, in the gas", "The ions of SnX2, in the gas", "The ions of SnHₙCl2, in the gas", "The ions of SnH₂₋ₙClₙ, in the gas", "The ions of SnMeₙCl2, in the gas", "The ions of SnMe₂₋ₙClₙ, in the gas", "The ions of SnEtₙCl2, in the gas", "The ions of SnEt₂₋ₙClₙ, in the gas", "The ions of SnFₙCl2, in the gas", "The ions of SnF₂₋ₙClₙ, in the gas", "The ions of SnClₙ, in the gas", "The ions of SnCl2Brₙ, in the gas", "The ions of SnCl₂₋ₙBrₙ, in the gas", "The ions of SnCl2Iₙ, in the gas", "The ions of SnCl₂₋ₙIₙ, in the gas", "The ions of SnCl2(NH2)ₙ, in the gas", "The ions of SnCl₂₋ₙ(NH2)ₙ, in the gas", "The ions of SnCl2(NMe2)ₙ, in the gas", "The ions of SnCl₂₋ₙ(NMe2)ₙ, in the gas", "The ions of SnCl2(OH)ₙ, in the gas", "The ions of SnCl₂₋ₙ(OH)ₙ, in the gas", "The ions of SnCl₂₋ₙ(OMe)ₙ, in the gas"], "method": {"structure": "The lowest form found of the neutral, a singlet, from starts that the learned potential OrbMol-v2 proposed. It was relaxed in ωB97X-D3(BJ), in PySCF.", "cross_section": "The binary-encounter-Bethe (BEB) model of Kim and Rudd (Phys. Rev. A 50, 3954), a formula with no fitted constant, on the binding and kinetic energies of Hartree–Fock orbitals from PySCF 2.15.1. Those are in def2-TZVP. The level with the largest share (91%) of the orbital that ωB97X-D3(BJ)'s ion lacks is moved to ωB97M-V's vertical ionisation energy, as is any that lies above that, and the others keep Hartree–Fock's energies, which are often too deep. The rates depend strongly on those levels, so they're rougher than the peak. It's the total over all the ions that a collision gives, but leaves out excitation followed by autoionisation. Orbitals of like energies are listed together. Atoms beyond Ne have that basis uncontracted, and SBKJC core potentials, after Huo and Kim (Chem. Phys. Lett. 319, 576). Ionisation from those cores is left out.", "on_G₀W₀'s_levels": "The same sum, on ωB97X-D3(BJ)'s orbitals in that basis, with their binding energies from PySCF's G₀W₀ (density-fitted, by analytic continuation), and with no level moved. Each estimates a band of the photoelectron spectrum, without spin–orbit coupling, though beyond about 20 eV a real band often breaks up into satellites. Levels that DFT puts deeper than 40 eV only keep DFT's energies, and are marked so. A level's make-up is Löwdin's, in the free atoms' orbitals.", "dipole_and_polarisability": "ωB97M-V without its VV10 term, in PySCF, with all electrons in x2c-TZVPPall and diffuse functions. The polarisability is the electronic part alone, from the dipole in small static fields."}, "checks_against_measurements": ["On 13 measured peak cross sections of main-group molecules (etchants, CO2 and halides of Si, Ga, Ge and Sn), BEB on Hartree–Fock's levels is off by a mean of 1.54 Å² (20.6%), and it misses the limits that were set beforehand (20% in values, 50% in their differences, and 85% of those with the right sign). Its mean signed error is -9.8%, and its largest is 3.71 Å². Its differences between related molecules are 38% off, and 10 of the 11 that are clearly not zero have the right sign. On those 13, BEB on G₀W₀'s levels is off by 22.7%, and misses the limits too. On 7 more (alcohols, oxides of nitrogen and C2H2), which are too few to judge, the two are off by 12.5% and 20.6%, or 16.1% and 19.5% with a rough value for SiMe4.", "The rates, and the cross sections away from the peak, aren't checked.", "On 240 measured photoelectron bands up to 20 eV, of 50 small closed-shell molecules with no metal (matched in order), G₀W₀ is off by a mean of 0.24 eV (1.6%) and at most 1.0 eV, which passes the limit of 3% that was set beforehand. On 58 measured first bands of closed shells, many with heavy atoms, G₀W₀ is off by a mean of 0.15 eV (1.3%) and at most 0.5 eV, which passes the limit of 3% that was set beforehand. Radicals' aren't checked.", "On 16 measured polarisabilities (of hydrides, halides, three metallocenes and OsO4), ωB97M-V is off by a mean of 0.31 Å³ (3.6%), which passes the limit of 6% that was set beforehand, as do its trends. It had no case like this one, so this counts as unchecked."], "vertical_ionisation_energy_eV": {"ωB97M-V": 10.19, "PBE0-D3(BJ)": 10.07, "r²SCAN-D4": 10.02, "B2GP-PLYP-D3(BJ)": 10.2, "CCSD(T)": 10.26}, "Hartree–Fock_orbitals_[binding_eV,kinetic_eV,electrons]": [[10.2, 16.3, 2, "moved to the ionisation energy"], [12.0, 24.0, 2], [12.3, 22.6, 2], [12.9, 20.3, 4], [13.7, 21.2, 2], [17.0, 14.2, 2], [29.0, 14.0, 4]], "BEB_cross_section_Å²": {"12 eV": 0.327, "15 eV": 1.86, "20 eV": 4.59, "30 eV": 7.83, "50 eV": 10.1, "70 eV": 10.2, "100 eV": 9.59, "200 eV": 7.19, "500 eV": 4.02, "1000 eV": 2.39}, "its_peak": {"eV": 63, "Å²": 10.3}, "BEB_rate_coefficient_for_Maxwellian_electrons_m³_per_s": {"kT = 2 eV": {"value": 2.6e-16, "with_the_methods'_highest_and_lowest_ionisation_energies": [2.6e-16, 2.8e-16]}, "kT = 3 eV": {"value": 2.3e-15, "with_the_methods'_highest_and_lowest_ionisation_energies": [2.3e-15, 2.4e-15]}, "kT = 5 eV": {"value": 1.6e-14, "with_the_methods'_highest_and_lowest_ionisation_energies": [1.6e-14, 1.6e-14]}, "kT = 10 eV": {"value": 7.9e-14, "with_the_methods'_highest_and_lowest_ionisation_energies": [7.9e-14, 8e-14]}}, "on_G₀W₀'s_levels": {"G₀W₀_levels_[binding_eV,kinetic_eV,electrons,make-up]": [[10.3, 18.1, 2, "50% Cl 3p, 30% Sn 5s"], [11.3, 24.2, 2, "99% Cl 3p"], [11.6, 22.8, 2, "99% Cl 3p"], [12.2, 20.0, 4, "87% Cl 3p"], [13.0, 21.2, 2, "85% Cl 3p"], [16.0, 13.5, 2, "49% Sn 5s, 42% Cl 3p"], [24.3, 14.8, 2, "91% Cl 3s"], [24.8, 13.3, 2, "84% Cl 3s"]], "BEB_cross_section_Å²": {"12 eV": 0.422, "15 eV": 2.35, "20 eV": 5.32, "30 eV": 8.86, "50 eV": 11.2, "70 eV": 11.3, "100 eV": 10.5, "200 eV": 7.79, "500 eV": 4.33, "1000 eV": 2.57}, "its_peak": {"eV": 61, "Å²": 11.3}, "BEB_rate_coefficient_for_Maxwellian_electrons_m³_per_s": {"kT = 2 eV": 3.3e-16, "kT = 3 eV": 2.8e-15, "kT = 5 eV": 1.8e-14, "kT = 10 eV": 9e-14}, "agreement": "Its first level, at 10.25 eV, is 1% above ωB97M-V's vertical ionisation energy. Its peak is 10% above that on Hartree–Fock's levels, and its rate at kT = 3 eV is 21% above theirs."}, "in_ωB97M-V": {"dipole_moment_D": 3.19, "mean_polarisability_Å³": 10.4}, "atoms_in_ωB97X-D3(BJ)_Å": "Sn 0.000 0.000 0.000; Cl -2.129 -0.926 0.351; Cl 0.840 -1.671 -1.420", "run_times": ["ωB97X-D3(BJ) relaxations of a neutral species, with its vibrations, and its single points in four functionals and with spin–orbit coupling, and its ions at that structure, its Hartree–Fock orbitals and its dipole in small fields, in PySCF (3 atoms): 147 s on 4 vCPUs (AMD EPYC).", "ωB97X-D3(BJ) single points of a neutral and its cation, with the neutral's Hartree–Fock orbitals and G0W0 levels, in PySCF (3 atoms): 22 s on 4 vCPUs (Intel Xeon)."]}